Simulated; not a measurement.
{"formula": "SrSiO3", "space_group": "Pna2_1", "property": "relaxed structure and formation energy", "method": {"name": "r²SCAN", "program": "dft", "known_error": "On oxides and halides in our tests, it missed measured formation enthalpies by 0.07 eV per atom and volumes by 1% on average. Its competing phases and elements may have used any of our builds. Put on one zero, their energies agreed within 0.13 meV per atom in nine of ten, but about one magnetic run in fifty ended in another state."}, "notes": ["A learned potential took the relaxation's first steps, and DFT finished it. No distortion of lower symmetry was looked for, except any that an order of spins or orbitals brings, so the crystal may be unstable against one.", "The hull is built from a list of measured and predicted phases of these elements, in the same method. Most of those were relaxed by a learned potential and then loosely by DFT, which in a few left the potential's cell as it was.", "A label such as O1 counts that element's sites, in the structure's order.", "The formation energy is relative to fcc Sr (ferromagnetic in r²SCAN, unlike the real metal; the moments lower that metal by about 8 meV per Sr atom), diamond Si and O₂ molecules.", "The gap in r²SCAN is typically 20 to 30% too narrow, by our tests."], "structure": {"cell": {"a": 6.445, "b": 11.327, "c": 4.688}, "sites": [["Sr", "4a", 0.0908, 0.1326, 0], ["Si", "4a", 0.1404, 0.4682, 0.0655], ["O", "4a", 0.0793, 0.5028, 0.3993], ["O", "4a", 0.1659, 0.0527, 0.4878], ["O", "4a", 0.2066, 0.3327, 0.037]], "relaxed_in": "r²SCAN", "before_relaxation": {"source": "a calculated one from the Alexandria database", "space_group": "Pna2_1", "cell": {"a": 6.529, "b": 11.368, "c": 4.744}, "sites": [["Sr", "4a", 0.0906, 0.1326, 0], ["Si", "4a", 0.1411, 0.4683, 0.0619], ["O", "4a", 0.0778, 0.5046, 0.3934], ["O", "4a", 0.166, 0.0539, 0.4857], ["O", "4a", 0.2096, 0.3322, 0.037]]}}, "values": {"formation_energy_eV_per_atom": -3.196, "energy_above_hull_meV_per_atom": 75, "cohesive_energy_eV_per_atom": 6.19, "band_gap_eV": 4.97, "gap_is_direct": true, "least_direct_gap_eV": 4.97, "density_g_per_cm3": 3.18, "volume_Å3_per_atom": 17.11, "magnetic_order": "none", "dimensions_of_bonding": 3, "is_polar": true, "nearest_neighbours_Å": {"Si–O": 1.6, "Sr–O": 2.39}, "neighbours": {"Sr": "6 O at 2.39 to 2.67 Å", "Si": "4 O at 1.60 to 1.66 Å [SiO₄ tetrahedron, angles 101 to 116°]", "O1": "2 Si at 1.65 and 1.66 Å (134° apart) and 1 Sr at 2.63 Å", "O2": "1 Si at 1.61 Å and 3 Sr (1 at 2.51, 1 at 2.61 and 1 at 2.67 Å)", "O3": "1 Si at 1.60 Å and 2 Sr at 2.39 and 2.51 Å"}, "shortest_distances_of_other_pairs_Å": {"Si–Si": 3.05, "Sr–Si": 3.13, "Sr–Sr": 3.99}, "lowest_mixture_of_other_formulas": [{"formula": "Sr2SiO4", "space_group": "P2_1/c", "share_of_atoms": 0.7, "formation_energy_eV_per_atom": -3.296, "structure_is_from": "the Materials Project"}, {"formula": "SiO2", "space_group": "P3_221", "share_of_atoms": 0.3, "formation_energy_eV_per_atom": -3.021, "structure_is_from": "the Materials Project"}], "energy_above_that_mixture_meV_per_atom": 18}, "measured": ["Measured on SrSiO3 (monoclinic, C2/c): density 3.65 g/cm³.", "Measured on SrSiO3 (hexagonal Sr3Si3O9): density 3.65 g/cm³ (single crystal).", "Measured on SrSiO3 (C2/c): formation enthalpy -1633.9 kJ/mol (298 K).", "Measured on SrSiO3 (C2/c): formation enthalpy -390.4 kcal/mol (298 K).", "Measured on SrSiO3 (C2/c): volume 14.92 Å³/atom (293 K, diffraction)."], "notes_on_the_results": {"notes": ["Through its 6 O, Sr shares edges with 2 Sr and 2 Si, and corners with 4 Sr (Sr–O–Sr 117 to 133°) and 3 Si. Through its 4 O, Si shares edges with 2 Sr, and corners with 3 Sr and 2 Si (Si–O–Si 134°).", "The crystal lies 75 meV per atom above another structure of this formula, a measured one (COD 2006166) in space group C2/c. That structure has a formation energy of −3.271 eV per atom and 14.9 Å³ per atom, and is listed with 30 atoms in its primitive cell. On its own mesh of k-points, that structure's gap is 5.3 eV in r²SCAN.", "No moments survive from a start with parallel spins.", "The band gap is direct, at Γ."]}, "run_times": {"relaxation_and_ground_state": ["The learned potential PET-MAD, first guess at the structure, which DFT may not use (20 atoms): 17 s on 4 vCPUs (Intel Xeon).", "r²SCAN single point, 2 runs (20 atoms): 31 s (120 k-points) and 32 s (30 k-points, spin-polarised) on 4 vCPUs (AMD EPYC).", "r²SCAN relaxation (20 atoms, 30 k-points, 5 steps): 10 s on 16 vCPUs (AMD EPYC).", "r²SCAN single point with band energies (20 atoms, 30 k-points, bands at 67 k-points): 16 s on 16 vCPUs (AMD EPYC).", "r²SCAN single point with band energies (20 atoms, 30 k-points, bands at 4 k-points): 14 s on 4 vCPUs (AMD EPYC).", "Together these used 13 vCPU-minutes."]}}